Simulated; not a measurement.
{"formula": "TeSe", "space_group": "I4/m", "property": "optical response and colour of a metal", "method": {"name": "r²SCAN+rVV10", "program": "dft", "known_error": "In our tests on 21 metals, its reflectance near 633 nm missed the measured one by 4 percentage points in the median, but by 19 to 28 in copper, TiN and AuAl₂, and in an earlier test by 38 in VN."}, "notes": ["The spectrum is that of independent particles, without local fields or spin–orbit coupling. The free electrons' damping isn't calculated, but taken as 0.1 eV. The transitions between bands are smeared by 0.1 eV, and their lifetimes, which would smooth peaks and dips, are left out.", "The lowest plasmon is taken as the first energy at which ε₁ rises through zero with an ε₂ under 2, or under 5 if that zero is sharp. The strongest peak of energy loss can lie far higher."], "caution": "Some of these results are doubtful; see the notes after them.", "values": {"unscreened_plasma_energy_of_free_electrons_eV": 5.93, "least_unscreened_plasma_energy_over_polarisations_eV": 2.26, "polarisation_of_plasmon_and_onset": "along c", "lowest_plasmon_eV": 6.31, "interband_onset_eV": null, "reflectance_percent": {"450 nm": 62, "550 nm": 58, "633 nm": 58, "650 nm": 58}, "permittivity_at_633_nm": {"ε1": -4.8, "ε2": 10}, "dip_in_reflectance": {"wavelength_nm": 700, "reflectance_percent": 57}, "interband_ε2": {"0.5 eV": 77, "0.75 eV": 47, "1 eV": 30, "1.25 eV": 17, "1.5 eV": 11, "2 eV": 10, "3 eV": 20, "5 eV": 2.0}, "plasmonic_quality_−ε1/ε2_at_633_nm": 0.46, "colour_CIELAB": {"L*": 81, "a*": 1, "b*": -3, "C*": 3}, "sunlight_absorbed_by_an_opaque_piece_percent": 35, "daylight_through_a_10_nm_film_percent": 25, "width_of_hyperbolic_range_eV": 0.0, "absorption_of_a_small_sphere_in_water_um2_per_um3": {"400 to 700 nm": 8.2, "700 to 1350 nm": 5.5}, "mean_interband_ε2_from_800_to_2500_nm": 33}, "structure": {"cell": {"a": 8.998, "c": 5.848}, "sites": [["Te", "8h", 0.097, 0.2618, 0], ["Se", "8h", 0.2134, 0.6106, 0]], "relaxed_in": "r²SCAN+rVV10", "starting_structure": "a calculated one from the Alexandria database"}, "ground_state": {"method": "r²SCAN+rVV10", "program": "dft", "energy_above_hull_meV_per_atom": 134, "magnetic_order": "none"}, "notes_on_the_results": {"notes": ["A reflectance is a flat surface's at normal incidence, and the colour is that of its mirror reflection in daylight. They and ε are means over polarisations. The film is free-standing, and the sunlight is AM1.5G. The sphere is far smaller than the wavelength, and a value for a range is a mean over photon energy. The dip is the lowest clear local minimum from 390 to 750 nm, and its place is only rough.", "The crystal is so anisotropic that the film is calculated from the whole tensor of ε, and not from its mean. The film's value is the daylight that passes through flat grains which are much wider than the wavelength, averaged over all their orientations, for unpolarised light that falls face on. A single crystal 10 nm thick would pass 21 to 31%, depending on its orientation. A film whose grains are far smaller than its thickness would pass 27%, by Bruggeman's effective medium. We haven't tested either model of the grains against a measured film, and grains of a size between them can give a value outside both.", "The free electrons' plasma energy is 5.93 eV (2.3 across c and 9.8 along c). The plasmon is given for light polarised along c, where the crystal conducts best. With the transitions between bands, the lowest plasmon lies at 6.31 eV, where that polarisation's ε₁ rises through zero and ε₂, with the free electrons' part, is 0.96. By axis, the lowest plasmons are: 6.05 eV (a zero at 0.29 eV is too damped) across c and 6.31 eV along c.", "Up to 8 eV, the mean ε₂ of the transitions between bands has a local peak of 22 at 3.1 eV. For light polarised along c, the ε₂ of the transitions between bands is already over 1 at 0.3 eV, the lowest energy that is looked at, so no onset is given. But it falls under 1 higher up. Counting only energies below 5 eV, it stays there longest from 4.61 eV, and that stretch ends at 5.29 eV. A clear window, in which it stays under 1 just above the plasmon, is looked for only where the plasmon lies under 5 eV.", "At 633 nm, by axis, ε is 8.1 + 13i across c and −30 + 6.0i along c. Depending on the polarisation, it reflects 40% across c and 93% along c, a contrast of 53 points.", "Between 0.5 and 5 eV, a small sphere of it in water absorbs with its most prominent peak at 4.73 eV, where its cross-section for each volume is 242 μm² per μm³ and ε is −3.3 + 0.98i for the polarisation that absorbs most. The sphere's plasmon needs ε₁ near −3.5 and a small ε₂.", "From 1.48 eV to 3.10 eV, ε₁ is negative for one polarisation and positive for another, and that is the widest of several such stretches. But to count as hyperbolic it has to be larger in size than ε₂ in both, and no such range is 0.05 eV wide. Within that stretch it comes nearest at 2.40 eV, where ε is 11 + 14i across c and −20 + 3.6i along c.", "Its free electrons move almost only along one direction. Such a metal often opens a gap by a Peierls distortion, which needs a larger cell or less symmetry than the relaxation allows.", "The remaining notes are on the crystal's structure and ground state.", "The crystal's relaxation moved far from the starting structure.", "Another structure of this formula, one from the Materials Project in space group P1, whose strongest bonds, judged by their lengths, form chains, lies 133 meV per atom below the crystal."]}, "run_times": {"this_property": ["r²SCAN+rVV10 single point with independent-particle optics (8 atoms, 256 k-points, 128-point k-mesh for the optics, 133 bands, k·p interpolation between the k-points): 94 s on 4 vCPUs (AMD EPYC)."]}}